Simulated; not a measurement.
{"formula": "GeSe", "space_group": "Pnma", "property": "the electronic and static permittivities, Born charges and optical vibrations at Γ", "method": {"name": "the dielectric response, starting from the crystal as relaxed in r²SCAN+rVV10", "program": "our DFT code", "run_in": "r²SCAN+rVV10", "as_run": ["Our DFT code calculated the response to a field by perturbation theory in r²SCAN, and the vibrations at Γ from displacements in r²SCAN+rVV10, for the relaxed crystal."], "by_quantity": ["birefringence: r²SCAN, of the electrons alone, at long wavelengths; in size", "electronic permittivity: r²SCAN", "refractive index: r²SCAN, of the electrons alone, at long wavelengths"], "in_general": "Perturbation theory gives the electronic permittivity and, except in most magnets, the Born charges. Where it can't take the ground state's functional, another stands in. Harmonic vibrations give the ions' part. Against measurements, r²SCAN's electronic permittivity was typically 5% off (HSE06's 2%), at worst 31% high or 66% low, and the top frequency 3%. Across 120 crystals, r²SCAN's static permittivity was typically 4% off below 20, and 21% above. Our DFT code gives the electrons' response and force constants. A repeat uses VASP. Our own scripts take slopes where runs give only forces or Berry phases, impose symmetry and sum rules, find the modes, and apply Gonze and Lee's formulas.", "caveats": ["In our tests r²SCAN's ε∞ was 7% above measurement in GaAs, but 29% in Cu₂O, whose band edge has d states."]}, "notes": ["Our DFT code calculated the response to a field by perturbation theory in r²SCAN, and the vibrations at Γ from displacements in r²SCAN+rVV10, for the relaxed crystal."], "caution": "Some of these results are doubtful; see the notes after them.", "values": {"electronic_permittivity": "12.69 (in r²SCAN)", "static_permittivity": 19.1, "refractive_index": "3.563 (in r²SCAN)", "birefringence": "0.19 (in r²SCAN)", "lowest_optical_vibration_at_Γ_in_cm⁻¹": 35, "highest_vibration_at_Γ_without_the_longitudinal_shift_in_cm⁻¹": 236, "highest_vibration_at_Γ_with_the_longitudinal_shift_in_cm⁻¹": 236}, "structure": {"cell": {"a": 10.957, "b": 3.798, "c": 4.547}, "sites": [["Ge", "4c", 0.1242, 0.25, 0.1164], ["Se", "4c", 0.3518, 0.25, 0.9896]], "relaxed_in": "r²SCAN+rVV10", "starting_structure": "a measured one from the Crystallography Open Database"}, "notes_on_the_results": {"notes": ["Electronic permittivity ε∞, with the ions held: 12.13 along a, 13.49 along b and 12.46 along c, with a mean of 12.69. Well below the gap and above the vibrations, the mean gives a refractive index of 3.563, and the birefringence is 0.190. Light that passes straight through the layers has indices of 3.530 and 3.673, which differ by 0.143. In r²SCAN, whose gaps are usually too narrow, the least direct gap is only 1.03 eV, so the index and the figures that follow from it may be too large. In our tests r²SCAN's ε∞ was 7% above measurement in GaAs, but 29% in Cu₂O, whose band edge has d states.", "Born charges in e, as means over directions: Ge +2.59 (principal values +2.03, +2.79 and +2.96), Se −2.59 (principal values −3.22, −2.96 and −1.61).", "Static permittivity, with the ions free and the cell held: 17.2 along a, 22.4 along b and 17.7 along c, with a mean of 19.1. For a field straight across the layers it is 17.2. Of the 6.43 that the ions add to the mean, 2.98 comes from the vibration at 164 cm⁻¹ (kinetic energy 52% Ge and 48% Se), 1.21 from that at 190 cm⁻¹ (51% Se and 49% Ge) and 1.18 from that at 201 cm⁻¹ (53% Ge and 47% Se). The lowest vibration that adds 0.1 or more is at 81 cm⁻¹ (54% Se and 46% Ge), and adds 0.29. The polar vibrations' mean frequency, weighted by what each adds and taken over inverse squares, is 157 cm⁻¹.", "Optical vibrations at Γ, without the longitudinal shift, run from 35 to 236 cm⁻¹, and number 21. The lowest one's kinetic energy is 51% Ge and 49% Se, and the highest one's 51% Ge and 49% Se. With the field that a long polar wave brings, the polar vibrations reach 231 cm⁻¹ at most, so the highest frequency is still the 236 of one that isn't polar."], "on_the_method": {"caveats": ["In r²SCAN, whose gaps are usually too narrow, the least direct gap is only 1.03 eV, so the index and the figures that follow from it may be too large."]}}, "run_times": {"this_calculation": ["Our DFT code, r²SCAN+rVV10 finite-difference Γ-point phonons with their ground state (8 atoms, 120 k-points): 2.5 min on 16 vCPUs (AMD EPYC).", "Our DFT code, r²SCAN DFPT permittivity and Born charges with their ground state (8 atoms, 120 k-points, 288-point k-mesh for the field's response in a reduced basis, 1,440-point k-mesh for the sum of the electric susceptibility): 3.1 min on 16 vCPUs (AMD EPYC).", "Together these used 90 vCPU-minutes."]}}